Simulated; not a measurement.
{"formula": "LaAuAsO", "space_group": "P4/nmm", "property": "plasma frequency and Fermi velocity", "method": {"name": "r²SCAN", "program": "The DFT code and BoltzTraP2 26.3.1", "known_error": "In our tests on 28 metals, its plasma frequencies missed the measured ones by 13% in the median and were mostly too high, most of all in the magnets Fe and FeSn, at 1.7 and 2.6 times the measured."}, "notes": ["BoltzTraP2 interpolated the bands from 135 irreducible k-points. The sums over the Fermi surface are at 300 K, without spin–orbit coupling. The plasma frequency is Drude's, unscreened. All electrons are taken to have one mean free path λ, which isn't calculated. Correlations that make electrons heavier are left out."], "values": {"plasma_frequency_eV": 2.75, "rms_fermi_velocity_1e5_m_per_s": 3.0, "resistivity_times_mean_free_path_1e-16_ohm_m2": 20.9, "lowest_plasma_frequency_eV": 1.78, "highest_plasma_frequency_eV": 3.13, "resistivity_times_mean_free_path_along_best_axis_1e-16_ohm_m2": 16.6, "resistivity_times_mean_free_path_along_worst_axis_1e-16_ohm_m2": 43.0}, "structure": {"origin_choice": 2, "cell": {"a": 4.212, "c": 8.802}, "sites": [["La", "2c", 0.25, 0.25, 0.3682], ["Au", "2a", 0.75, 0.25, 0], ["As", "2c", 0.25, 0.25, 0.8195], ["O", "2b", 0.75, 0.25, 0.5]], "relaxed_in": "r²SCAN", "starting_structure": "a calculated one from the Open Quantum Materials Database"}, "ground_state": {"method": "r²SCAN", "program": "dft", "energy_above_hull_meV_per_atom": 89, "magnetic_order": "none"}, "notes_on_the_results": {"notes": ["The plasma frequency is 3.13 eV in the ab plane and 1.78 along c, with a root mean square of 2.75. On their own k-mesh, these sums have 0.63 states per eV and atom at the Fermi level.", "The resistivity times λ is 16.6 × 10⁻¹⁶ Ω m² in the ab plane and 43.0 along c, with a harmonic mean of 20.9."]}, "run_times": {"this_property": ["r²SCAN single point with band energies, 2 runs (8 atoms, 294 k-points): 11 s (bands at 60 k-points) and 15 s (bands at 135 k-points) on 4 vCPUs.", "r²SCAN single point with band energies (8 atoms, 294 k-points, bands at 320 k-points): 10 s on 16 vCPUs (AMD EPYC).", "BoltzTraP2, band interpolation and Boltzmann transport, 2 runs (8 atoms, 4 bands): 4 s (60 irreducible k-points) and 4 s (135 irreducible k-points) on 4 vCPUs (AMD EPYC).", "Together these used 4.9 vCPU-minutes."]}}